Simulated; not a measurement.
{"formula": "CaAg2Ge", "space_group": "Cm", "property": "Bader charges", "method": {"name": "r²SCAN, with Bader's analysis of the density", "program": "our DFT code", "known_error": "In our tests on over 100 crystals, our DFT code's and VASP's mean charges of an element differed by 0.01 e in the median, and by about 0.3 e at most, in perchlorates, where our DFT code's match a calculation with all the electrons."}, "notes": ["Sites are numbered by element in the order of the structure's list, and are given only where an element's atoms differ by 0.05 e or more.", "A Bader charge is not an oxidation state: in a salt it's usually smaller, and in an alloy it also counts how the atoms share the space.", "Our own script averages the atoms' charges, and gives any maximum of the density on a bond between two like atoms of a non-metal or metalloid to those atoms.", "Electrons between the atoms, as in an electride, count as an atom's unless the density has a maximum there."], "values": {"mean_charges_e": {"Ca": 1.4, "Ag": -0.45, "Ge": -0.51}, "charges_of_unlike_sites_e": {"Ag1": -0.44, "Ag2": -0.48, "Ag3": -0.46, "Ag4": -0.41, "Ge1": -0.47, "Ge2": -0.54}, "mean_basin_volumes_Å3": {"Ca": 14.2, "Ag": 23.4, "Ge": 22.4}}, "structure": {"cell": {"a": 10.362, "b": 4.486, "c": 7.177, "beta": 92.03}, "sites": [["Ca", "2a", 0, 0, 0], ["Ca", "2a", 0.1591, 0, 0.5217], ["Ag", "2a", 0.2863, 0, 0.983], ["Ag", "2a", 0.443, 0, 0.2997], ["Ag", "2a", 0.4675, 0, 0.6838], ["Ag", "2a", 0.7233, 0, 0.2219], ["Ge", "2a", 0.6996, 0, 0.8333], ["Ge", "2a", 0.8611, 0, 0.556]], "relaxed_in": "r²SCAN", "starting_structure": "a calculated one from the Alexandria database"}, "ground_state": {"method": "r²SCAN", "program": "our DFT code", "energy_above_hull_meV_per_atom": 94, "magnetic_order": "none"}, "run_times": {"this_property": ["Our DFT code, r²SCAN single point with Bader charges (8 atoms, 576 k-points): 32 s on 16 vCPUs (Intel Xeon)."]}}